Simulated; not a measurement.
{"formula": "ZnBr2", "space_group": "I4_1/acd", "property": "point defect", "of": {"defect": "F on Br's site", "site": ["Br", "16d", 0, 0.25, 0.0042]}, "method": {"name": "r²SCAN+rVV10 supercell at one k-point, searched from several starting structures in PBEsol, corrected for its size, and set against HSE06's band edges", "program": "VASP 6.6.1, with our DFT code for the band edges and the permittivity, and pydefect 0.10.1 for the correction"}, "notes": ["Charges from +2 to −2 were calculated, in a supercell of 48 atoms whose images lie 11.2 Å apart. There, at one mean-value k-point, away from Γ, VASP relaxed 20 defect structures with PBEsol, and then, with r²SCAN+rVV10, the best at each charge that the defect held. A relaxation stops, often at its first step in the second functional, once it is predicted to gain under 4 meV more in the first or 8 meV in the second, and that gain is counted. One that runs out of steps may have up to 50 meV left. The size correction (after Kumagai and Oba) uses a static permittivity of 4.9 to 5.4 by axis. Of three sites it is on the one that is lowest at a charge of 0, by 0.03 and 0.04 eV in PBEsol. Its other charges were started only there, and on another site its levels may differ.", "The remaining notes are on the crystal's structure and ground state.", "The gap of a halide in r²SCAN+rVV10 is typically 25 to 35% too narrow, by our tests."], "caution": "Some of these results are doubtful; see the notes after them.", "values": {"host_band_gap_eV": 4.51, "stable_charges": [0, -2], "transition_levels": [{"charges": "0/-2", "above_valence_band_eV": 4.28, "below_conduction_band_eV": 0.24}], "formation_energy_with_fermi_level_at_valence_band_top_eV": {"0": 0.44, "-1": 5.5, "-2": 8.99}, "formation_energy_with_fermi_level_in_mid_gap_eV": 0.44, "growth_for_these_energies": {"favours_the_defect": "most", "chemical_potentials_from_elements_at_0_K_eV": {"F": -3.93, "Br": -1.52}, "in_equilibrium_with": ["solid ZnF₂ from the Materials Project"]}}, "structure": {"origin_choice": 2, "cell": {"a": 11.204, "c": 21.837}, "sites": [["Zn", "32g", 0.1159, 0.1244, 0.3128], ["Br", "16d", 0, 0.25, 0.0042], ["Br", "16e", 0.2429, 0, 0.25], ["Br", "32g", 0.0082, -0.0015, 0.8755]], "relaxed_in": "r²SCAN+rVV10", "starting_structure": "a measured one from the Crystallography Open Database"}, "ground_state": {"method": "r²SCAN+rVV10", "program": "our DFT code", "energy_above_hull_meV_per_atom": 0, "magnetic_order": "none"}, "notes_on_the_results": {"notes": ["Aligned by the mean electrostatic potential, HSE06's valence-band top lies 0.48 eV below r²SCAN+rVV10's, and its conduction-band bottom 0.29 eV above r²SCAN+rVV10's, whose gap is 3.74 eV with the supercell's settings. Unless it is said below, a deep level stays put while those edges move, so its depth changes by that edge's shift.", "The level (0/−2) takes more than one electron at once (negative U), and there the charge −1 lies 0.78 eV higher.", "At a charge of 0, it has 2 Zn at 1.95 Å, where Br had 2 Zn at 2.41 Å, and lies 0.7 Å off the site. At a charge of −2, it has 2 Zn at 1.94 Å, where Br had 2 Zn at 2.41 Å (of which 1 Zn is now 3.65 Å away), and lies 2.3 Å off the site, and one Zn atom has moved 1.1 Å towards the defect's site. At a charge of +1 the defect has the localised hole. It is shared by two Br, which close from 3.83 to 3.01 Å and hold 48% and 44% of its orbital.", "The following capture's numbers are only for information, and aren't settled, since the energy of one of its two charges isn't. At a charge of +1 the defect can capture an electron from the conduction-band bottom, which frees 4.10 eV. The atoms then move, by 7.9 amu^½ Å in mass-weighted distance, and give 1.04 eV to phonons, so the emission peaks at 3.06 eV. Of that relaxation, 0.15 eV is the correction for the cell's size, mostly for the ions' polarisation beyond it. The motion and its forces are only those within the cell. By the forces that set off that motion, the phonons' mean energy is 20 meV, and so the Huang–Rhys factor is 52. That makes the band 0.34 eV wide at half its height in the cold, and 0.56 eV at 300 K. The two states' parabolas cross 2.2 eV up, which is the classical barrier to capture without light. Any error in HSE06's gap passes into these energies.", "That near the conduction-band bottom, and at so high a charge, (0/−2) may not lie in the gap at all, given the error of the correction for the cell's size.", "A hole traps itself beside it by 0.42 eV, and in the perfect crystal by 0.34 eV, so the defect hardly binds it, and the energy and levels at a charge of +1 aren't counted.", "These numbers aren't settled, and are only for information. With the Fermi level at the valence-band top, the formation energy came out at 1.88 eV at a charge of +2 and 0.03 eV at +1. A localised carrier's energy is from an orbital of the distorted cell without it, and moves with its band edge from r²SCAN to HSE06. Counted from the valence-band top, the runs put the level (+1/0) at 0.42 eV.", "Br₂ and F₂ are taken as no richer than at 1000 K and 1 bar, and all else is at 0 K. With the Fermi level less than 0.02 eV below the conduction-band bottom its energy is below zero, so it would form until it had pushed the Fermi level back.", "The level (0/−2) lies inside r²SCAN's own conduction band, and would leave the gap if it moved with that edge to HSE06's. At a charge of −2 it has moved so far that it is really an interstitial beside a vacancy. An electron that might trap itself beside it wasn't sought. Only the nearest neighbours are listed, so longer bonds may be left out. HSE06 often makes so wide a gap too narrow, by a few tenths of an eV or, in the widest, by over 2 eV, so levels may lie further from one edge or both than is given, and one just inside the true gap may be missed. The edges' error also passes into the formation energies of charged states, and of those with a shallow or localised carrier.", "Another form of this crystal is 1 meV per atom lower, so this one may be unstable to a distortion that this supercell can't hold."], "on_the_method": {"known_error": "This sort of defect wasn't checked systematically, but donors' levels deeper than 0.1 eV were 0.4 eV from measured ones on average, and anion vacancies' 0.6 eV; formation energies were 0.5 eV off for Schottky and Frenkel pairs, nearly all in halides, and a like calculation of neutral oxygen vacancies was 0.8 eV off."}}, "run_times": {"this_property": ["Our DFT code, r²SCAN single point (48 atoms, 2×2×2 k-mesh): 24 s on 4 vCPUs (AMD EPYC).", "Our DFT code, r²SCAN single point (48 atoms, 32 k-points): 14 s on 16 vCPUs (AMD EPYC).", "Our DFT code, r²SCAN single point with band energies, 3 runs (48 atoms): from 7 s (2×2×2 k-mesh, bands at 3 k-points) to 24 s (2×2×2 k-mesh, bands at 20 k-points) on 16 vCPUs (AMD EPYC), summing to 40 s.", "Our DFT code, HSE06 single point (48 atoms, 9 k-points): 2.9 min on 32 vCPUs (Intel Xeon).", "Our DFT code, r²SCAN DFPT Γ-point phonons, permittivity and Born charges with their ground state (48 atoms, 2×2×2 k-mesh, further k-points of its own for the field's response): 82 s on 16 vCPUs (AMD EPYC).", "pydefect, finite-size charge corrections, 21 runs: 2 to 4 s each on 4 vCPUs, summing to 48 s.", "Its runs, timed or not, include those on the perfect crystal, and any on an element, but not those behind its hull of competing phases."]}}